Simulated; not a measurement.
{"formula": "CsLiCu2I4", "space_group": "I222", "property": "refractive index and optical absorption", "method": {"name": "r²SCAN+rVV10 by independent particles, moved to HSE06's gap, without excitons, local fields, phonons or spin–orbit coupling", "program": "dft", "known_error": "In our tests on 54 crystals with direct gaps over 1.2 eV, it missed the refractive index measured below the gap by 3% on average, while Abbe numbers were about a quarter too high, and absorption near the edge was often only half the measured."}, "notes": ["The onsets share the error of HSE06's gap. In our tests on 80 compounds of Cu or Ag, HSE06 missed the measured gap by 0.35 eV on average, and was usually too narrow.", "Coordinates of k are in the reciprocal axes of the conventional cell.", "The remaining notes are on the crystal's structure and ground state.", "r²SCAN binds monovalent Cu in halides too weakly against divalent Cu and the metal, by 0.3 to 0.5 eV for each Cu atom in our tests against measurement. So it makes the real CuCl, CuBr and CuI unstable, and halides with less Cu too stable.", "r²SCAN+rVV10 puts Cu's and Ag's filled d levels too high, so such a compound's gap is typically 1 to 2 eV too narrow, and can close."], "caution": "Some of these results are doubtful; see the notes after them.", "values": {"refractive_index_at_long_wavelengths": 1.9, "electronic_permittivity": 3.61, "refractive_index_at_589_nm": 1.96, "refractive_index_at_589_nm_by_polarisation": {"along a": 1.99, "along b": 1.94, "along c": 1.95}, "birefringence_at_long_wavelengths": 0.055, "birefringence_at_589_nm": 0.049, "abbe_number": 21, "onset_of_direct_absorption_at_1_per_μm_eV": 4.26, "onset_above_band_gap_eV": 0.42, "onset_of_direct_absorption_at_10_per_μm_eV": 4.26, "direct_absorption_at_589_nm_per_μm": 0, "efficiency_of_an_ideal_solar_cell_0.5_μm_thick_by_direct_absorption_percent": 0.0}, "structure": {"cell": {"a": 7.184, "b": 8.926, "c": 9.338}, "sites": [["Cs", "2a", 0, 0, 0], ["Li", "2c", 0, 0, 0.5], ["Cu", "4j", 0, 0.5, 0.1337], ["I", "8k", 0.2381, 0.1705, 0.3329]], "relaxed_in": "r²SCAN+rVV10", "starting_structure": "a calculated one from the Alexandria database"}, "ground_state": {"method": "r²SCAN+rVV10", "program": "dft", "energy_above_hull_meV_per_atom": 73, "magnetic_order": "none"}, "notes_on_the_results": {"notes": ["Every transition is moved up by 1.11 eV, which makes the least direct gap 4.26 eV, as in HSE06. The band gap in HSE06 is 3.84 eV, and without phonons nothing is absorbed between the two.", "The transition across r²SCAN+rVV10's least direct gap, at the zone-boundary point k = (0, 0, 1), is allowed: its Kane energy 2|p|²/m is 1.26 eV, as a mean over polarisations (0.00 along a, 0.00 along b and 3.8 along c).", "The polarisations' onsets lie close together: their spread, from where one reaches 1 per μm to where all do, is 0.01 eV.", "Up to 11 eV, the mean ε₂, smoothed by 0.1 eV, has peaks of 3.4 at 4.4 eV, 2.6 at 5.2 eV, 4.8 at 7.1 eV and 5.5 at 8.8 eV.", "Spin–orbit coupling, which is left out, narrows the least direct gap by 0.10 eV, and may move the onsets by as much."]}, "run_times": {"this_property": ["HSE06 single point with band energies (8 atoms, 45 k-points, bands at 8 k-points): 39 s on 16 vCPUs (Intel Xeon).", "r²SCAN+rVV10 single point with independent-particle optics (8 atoms, 72 k-points, 36-point k-mesh for the optics, 110 bands, k·p interpolation between the k-points): 48 s on 4 vCPUs (Intel Xeon).", "r²SCAN+rVV10 single point with independent-particle optics (8 atoms, 72 k-points, 1 k-point for the optics, 21 empty bands): 44 s on 4 vCPUs (Intel Xeon).", "Together these used 17 vCPU-minutes."]}}